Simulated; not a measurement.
{"formula": "N2H9InP2O8", "space_group": "Fdd2", "property": "phonon spectrum", "method": {"name": "harmonic phonons by finite displacements in r²SCAN", "program": "Our DFT code for the forces and phonopy 4.13 for the interpolation, with our own scripts for the force constants and sums", "known_error": "In our tests of r²SCAN, 11 of 136 crystals with a measured structure had an imaginary mode, and in 7 crystals whose lowest mode was at 20i to 73i cm⁻¹, VASP's lay within 9 cm⁻¹ of it."}, "notes": ["The force constants are from frozen waves at 5 distinct wavevectors, on a superlattice that is at least 13 Å across.", "The LO–TO splitting is from Born charges and ε∞ found by perturbation theory in our DFT code with r²SCAN.", "The optical frequencies at Γ are without the shift of the longitudinal modes.", "The zone's boundary is listed only where a wave doubles the cell.", "The dispersion's lines are in the reciprocal axes of the conventional cell, and run from Γ up to the wave that doubles the primitive cell. A point with * is interpolated, which is least sure for the lowest branches, and can make a real mode imaginary. At ζ = 0 the longitudinal modes have their shift for that direction. Only the lowest and the highest modes are listed, and … stands for the rest.", "A negative frequency is an imaginary one.", "Wavevectors q are in the reciprocal axes of the conventional cell.", "The remaining notes are on the crystal's structure and ground state.", "The gap in r²SCAN is typically 20 to 30% too narrow, by our tests."], "caution": "Some of these results are doubtful; see the notes after them.", "structure": {"cell": {"a": 9.055, "b": 17.662, "c": 9.842}, "sites": [["N", "16b", 0.0759, 0.101, 0], ["H", "8a", 0, 0, 0.7196], ["H", "16b", 0.0233, 0.3743, 0.5242], ["H", "16b", 0.0739, 0.0763, 0.905], ["H", "16b", 0.1606, 0.1395, -0.0059], ["H", "16b", 0.1474, 0.3107, 0.3232], ["In", "8a", 0, 0, 0.3567], ["P", "16b", 0.0339, 0.2989, 0.8758], ["O", "16b", 0.019, 0.1218, 0.3393], ["O", "16b", 0.0775, 0.2522, 0.751], ["O", "16b", 0.0806, 0.0538, 0.7248], ["O", "16b", 0.0905, 0.247, 0.4444]], "relaxed_in": "r²SCAN", "starting_structure": "a calculated one from the Materials Project"}, "values": {"has_imaginary_modes": true, "most_imaginary_frequency_cm-1": -486, "most_imaginary_at": "Γ", "highest_frequency_cm-1": 3374, "optical_frequencies_at_gamma_cm-1": [-486, -407, 63, 76, 86, 90, 106, 109, 118, 127, 130, 135, 136, 137, 142, 151, 154, 156, 167, 175, 178, 182, 187, 193, 198, 212, 214, 220, 228, 241, 246, 258, 259, 263, 302, 305, 316, 344, 344, 346, 349, 356, 370, 374, 375, 379, 386, 389, 407, 427, 429, 453, 456, 469, 473, 508, 509, 516, 518, 520, 529, 533, 547, 549, 551, 563, 565, 577, 579, 641, 664, 666, 671, 943, 949, 969, 974, 1026, 1027, 1029, 1033, 1039, 1061, 1077, 1079, 1090, 1140, 1171, 1192, 1346, 1356, 1385, 1389, 1432, 1436, 1437, 1449, 1460, 1464, 1509, 1510, 1529, 1530, 1539, 1540, 1720, 1720, 1734, 1735, 1739, 1744, 1783, 1783, 3027, 3028, 3032, 3036, 3211, 3211, 3214, 3219, 3288, 3288, 3294, 3310, 3338, 3339, 3339, 3343], "highest_longitudinal_frequency_at_gamma_cm-1": 3374, "frequencies_at_zone_boundary_cm-1": {"q = (0, 0, 1)": [-420, -420, 70, 70, 97, 97, 108, 108, 110, 110, 130, 130, 132, 132, 143, 143, 143, 143, 165, 165, 165, 165, 183, 183, 187, 187, 202, 202, 219, 219, 219, 219, 244, 244, 263, 263, 283, 283, 314, 314, 320, 320, 342, 342, 366, 366, 375, 375, 393, 393, 394, 394, 442, 442, 454, 454, 456, 456, 509, 509, 512, 512, 529, 529, 538, 538, 558, 558, 567, 567, 580, 580, 661, 661, 677, 677, 949, 949, 979, 979, 997, 997, 1034, 1034, 1061, 1061, 1088, 1088, 1156, 1156, 1164, 1164, 1354, 1354, 1384, 1384, 1443, 1443, 1444, 1444, 1485, 1485, 1490, 1490, 1537, 1537, 1541, 1541, 1724, 1724, 1729, 1729, 1759, 1759, 1762, 1762, 3028, 3028, 3035, 3035, 3212, 3212, 3224, 3224, 3291, 3291, 3295, 3295, 3345, 3345, 3349, 3349], "q = (1, 0, 0)": [-412, -412, 71, 71, 91, 91, 104, 104, 117, 117, 129, 129, 132, 132, 142, 142, 146, 146, 168, 168, 171, 171, 179, 179, 188, 188, 199, 199, 203, 203, 244, 244, 250, 250, 261, 261, 270, 270, 305, 305, 326, 326, 344, 344, 365, 365, 370, 370, 393, 393, 398, 398, 442, 442, 452, 452, 457, 457, 510, 510, 513, 513, 526, 526, 540, 540, 560, 560, 566, 566, 579, 579, 661, 661, 676, 676, 949, 949, 980, 980, 996, 996, 1044, 1044, 1053, 1053, 1091, 1091, 1153, 1153, 1165, 1165, 1353, 1353, 1386, 1386, 1432, 1432, 1457, 1457, 1485, 1485, 1488, 1488, 1534, 1534, 1544, 1544, 1719, 1719, 1734, 1734, 1759, 1759, 1762, 1762, 3027, 3027, 3035, 3035, 3213, 3213, 3222, 3222, 3292, 3292, 3295, 3295, 3346, 3346, 3348, 3348], "q = (1/2, 1/2, 1/2)": [-410, -361, 61, 72, 88, 90, 97, 102, 105, 109, 111, 114, 123, 127, 130, 131, 137, 142, 148, 155, 165, 177, 183, 184, 188, 194, 198, 200, 209, 213, 222, 236, 241, 246, 262, 267, 275, 307, 315, 319, 339, 344, 349, 357, 368, 369, 374, 384, 385, 391, 395, 398, 432, 436, 454, 458, 463, 471, 507, 510, 515, 517, 524, 531, 538, 550, 556, 559, 562, 567, 571, 573, 650, 669, 672, 679, 947, 955, 971, 976, 1008, 1025, 1031, 1036, 1046, 1061, 1084, 1093, 1135, 1149, 1168, 1186, 1350, 1355, 1385, 1388, 1432, 1438, 1440, 1457, 1463, 1487, 1488, 1511, 1529, 1535, 1537, 1552, 1718, 1725, 1728, 1735, 1741, 1762, 1762, 1782, 3029, 3030, 3033, 3039, 3212, 3213, 3221, 3222, 3287, 3293, 3294, 3307, 3334, 3342, 3342, 3364], "q = (0, 1, 0)": [-372, -372, 52, 52, 65, 65, 87, 87, 97, 97, 104, 104, 122, 122, 132, 132, 137, 137, 144, 144, 169, 169, 179, 179, 181, 181, 200, 200, 205, 205, 226, 226, 250, 250, 267, 267, 291, 291, 315, 315, 342, 342, 356, 356, 364, 364, 378, 378, 382, 382, 398, 398, 431, 431, 452, 452, 472, 472, 509, 509, 516, 516, 525, 525, 541, 541, 554, 554, 564, 564, 576, 576, 666, 666, 671, 671, 946, 946, 972, 972, 1029, 1029, 1036, 1036, 1050, 1050, 1080, 1080, 1146, 1146, 1208, 1208, 1351, 1351, 1394, 1394, 1432, 1432, 1454, 1454, 1462, 1462, 1510, 1510, 1528, 1528, 1540, 1540, 1718, 1718, 1737, 1737, 1741, 1741, 1783, 1783, 3028, 3028, 3048, 3048, 3211, 3211, 3217, 3217, 3288, 3288, 3309, 3309, 3338, 3338, 3342, 3342]}, "dispersion_cm-1": {"(ζ, 0, 0)": {"ζ = 0": [-486, -196, 0, 0, 0, 63, 76, 86, 90, 106, 109, 118, 127, 130, 135, 136, 142, "…", 3310, 3338, 3339, 3343, 3374], "ζ = 1/2*": [-427, -303, 66, 69, 73, 86, 103, 104, 106, 109, 114, 119, 123, 123, 133, "…", 3308, 3335, 3336, 3350, 3367], "ζ = 1": [-412, -412, 71, 71, 91, 91, 104, 104, 117, 117, 129, 129, 132, 132, 142, 142, 146, 146, 168, 168, 171, 171, 179, 179, 188, 188, 199, 199, 203, 203, "…", 3222, 3222, 3292, 3292, 3295, 3295, 3346, 3346, 3348, 3348]}, "(0, ζ, 0)": {"ζ = 0": [-407, -339, 0, 0, 0, 63, 77, 87, 90, 108, 112, 118, 127, 130, 135, 136, 137, "…", 3307, 3310, 3339, 3339, 3339, 3343], "ζ = 1/2*": [-397, -348, 27, 35, 54, 62, 81, 84, 90, 104, 111, 113, 117, 129, 132, "…", 3310, 3338, 3338, 3340, 3342], "ζ = 1": [-372, -372, 52, 52, 65, 65, 87, 87, 97, 97, 103, 103, 122, 122, 132, 132, 137, 137, 144, 144, 169, 169, 179, 179, 181, 181, 200, 200, 205, 205, "…", 3217, 3217, 3288, 3288, 3309, 3309, 3338, 3338, 3342, 3342]}, "(0, 0, ζ)": {"ζ = 0": [-486, -407, 0, 0, 0, 63, 76, 86, 90, 106, 109, 118, 127, 131, 135, 136, 137, "…", 3310, 3338, 3339, 3339, 3353], "ζ = 1/2*": [-462, -412, 41, 58, 83, 94, 100, 105, 108, 114, 116, 120, 125, 130, 131, "…", 3304, 3341, 3342, 3343, 3352], "ζ = 1": [-420, -420, 70, 70, 97, 97, 108, 108, 110, 110, 130, 130, 132, 132, 143, 143, 143, 143, 165, 165, 165, 165, 183, 183, 187, 187, 202, 202, 219, 219, "…", 3224, 3224, 3291, 3291, 3295, 3295, 3345, 3345, 3349, 3349]}}, "density_of_states": {"bin_width_cm-1": 200, "percent_of_modes": [19, 18, 16, 3, 3, 9, 3, 9, 6, 0, 0, 0, 0, 0, 0, 3, 9], "percent_imaginary": 1.5}, "mean_frequency_cm-1": null, "zero_point_energy_meV_per_atom": null, "vibrational_entropy_J_per_K_mol_atoms": null, "isochoric_heat_capacity_J_per_K_mol_atoms": null}, "ground_state": {"method": "r²SCAN", "program": "our DFT code", "energy_above_hull_meV_per_atom": 0, "magnetic_order": "none"}, "notes_on_the_results": {"notes": ["There are imaginary modes at 5 of the 5 wavevectors that were calculated. The lowest calculated mode is 486i cm⁻¹ at Γ. It has 60% of its kinetic energy on H, 23% on P and 10% on O. H moves furthest. So the crystal would distort at 0 K, unless zero-point motion prevents it. Heat can make such a structure stable, which harmonic phonons can't show.", "The sums over the modes don't count as values, since they need every mode to be real. With every imaginary mode, which is 1.5% of all, taken as a real one of the same size, the sums over the zone give a mean frequency of 989 cm⁻¹, a zero-point energy of 183.9 meV per atom, and at 298 K an entropy of 12.2 and a heat capacity of 12.1 J/(K·mol of atoms). The lowest gap in the spectrum runs from 581 to 641 cm⁻¹."]}, "run_times": {"this_property": ["Our DFT code, r²SCAN single point, 301 runs: from 10 s (44 atoms, 4×4×4 k-mesh) to 59 s (88 atoms, 32 k-points) on 16 vCPUs, summing to 2.1 h.", "Our DFT code, r²SCAN DFPT permittivity and Born charges with their ground state (44 atoms, 32 k-points, further k-points of its own for the field's response): 23 s on 16 vCPUs (AMD EPYC).", "phonopy, phonon spectrum and thermal properties from given force constants (44 atoms): 20 s on 4 vCPUs (AMD EPYC).", "phonopy, phonon density of states from given force constants (44 atoms): 8 s on 4 vCPUs (AMD EPYC).", "phonopy, phonon dispersion from given force constants (44 atoms): 3 s on 4 vCPUs (AMD EPYC).", "Together these used 34 vCPU-hours."]}}